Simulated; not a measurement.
{"formula": "Rb2Hg3Br8", "space_group": "C2/m", "property": "refractive index and optical absorption", "method": {"name": "r²SCAN+rVV10 by independent particles, moved to HSE06's gap, without excitons, local fields, phonons or spin–orbit coupling", "program": "dft", "known_error": "In our tests on 54 crystals with direct gaps over 1.2 eV, it missed the refractive index measured below the gap by 3% on average, while Abbe numbers were about a quarter too high, and absorption near the edge was often only half the measured."}, "notes": ["If p, d or f levels of Hg form a band edge, spin–orbit coupling mixes them, which can shrink the spread between polarisations.", "The onsets share the error of HSE06's gap. In our tests on 150 semiconductors to which it gave 1 to 4 eV, HSE06 missed the measured gap by 0.3 eV on average, and was up to about 1 eV too narrow in ionic ones.", "The remaining notes are on the crystal's structure and ground state.", "The gap of a halide in r²SCAN+rVV10 is typically 25 to 35% too narrow, by our tests."], "caution": "Some of these results are doubtful; see the notes after them.", "values": {"refractive_index_at_long_wavelengths": 1.87, "electronic_permittivity": 3.49, "refractive_index_at_589_nm": 1.93, "refractive_index_at_589_nm_by_polarisation": {"at 27° from a": 1.82, "along b": 1.9, "at 45° from c": 2.07}, "birefringence_at_long_wavelengths": 0.216, "birefringence_at_589_nm": 0.243, "abbe_number": 18, "onset_of_direct_absorption_at_1_per_μm_eV": 3.71, "onset_above_band_gap_eV": 0.23, "onset_of_direct_absorption_at_10_per_μm_eV": 4.03, "direct_absorption_at_589_nm_per_μm": 0, "efficiency_of_an_ideal_solar_cell_0.5_μm_thick_by_direct_absorption_percent": 0.5}, "structure": {"cell": {"a": 15.459, "b": 10.814, "c": 5.91, "beta": 107.62}, "sites": [["Rb", "4i", 0.2684, 0, 1.0068], ["Hg", "2a", 0, 0, 0], ["Hg", "4h", 0, 0.3106, 0.5], ["Br", "4i", 0.1213, 0, 0.3845], ["Br", "4i", 0.3949, 0, 0.6124], ["Br", "8j", 0.1077, 0.2339, 0.8902]], "relaxed_in": "r²SCAN+rVV10", "starting_structure": "a calculated one from the Open Quantum Materials Database"}, "ground_state": {"method": "r²SCAN+rVV10", "program": "dft", "energy_above_hull_meV_per_atom": 41, "magnetic_order": "none"}, "notes_on_the_results": {"notes": ["Every transition is moved up by 0.77 eV, which makes the least direct gap 3.67 eV, as in HSE06. The band gap in HSE06 is 3.48 eV, and without phonons nothing is absorbed between the two.", "The transition across r²SCAN+rVV10's least direct gap, at Γ, is allowed: its Kane energy 2|p|²/m is 1.17 eV, as a mean over polarisations. Another strong transition lies only 0.08 eV higher, and isn't counted.", "Some polarisation reaches 1 per μm at 3.67 eV, and at 3.92 eV all of them do, a spread of 0.25 eV. The first polarisation lies at 27° from c and the last at 44° from a, 89° apart.", "Up to 11 eV, the mean ε₂, smoothed by 0.1 eV, has peaks of 3.2 at 4.6 eV, 4.8 at 6.6 eV and 3.9 at 8.3 eV.", "Spin–orbit coupling, which is left out, narrows the least direct gap by 0.14 eV, and may move the onsets by as much.", "The remaining notes are on the crystal's structure and ground state.", "The crystal's relaxation moved far from the starting structure."]}, "run_times": {"this_property": ["HSE06 single point with band energies (13 atoms, 30 k-points, bands at 5 k-points): 19 s on 32 vCPUs (AMD EPYC).", "r²SCAN+rVV10 single point with independent-particle optics (13 atoms, 36 k-points, 147 bands, k·p interpolation between the k-points): 2.7 min on 4 vCPUs (Intel Xeon).", "r²SCAN+rVV10 single point with independent-particle optics (13 atoms, 36 k-points, 1 k-point for the optics, 32 empty bands): 79 s on 4 vCPUs (Intel Xeon).", "Together these used 26 vCPU-minutes."]}}